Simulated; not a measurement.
{"formula": "BaTe3", "space_group": "P-42_1m", "property": "point defect", "of": {"defect": "O on Te's site", "site": ["Te", "4e", 0.2001, 0.7001, 0.4961]}, "method": {"name": "r²SCAN+rVV10 supercell at one k-point, searched from several starting structures in PBEsol, corrected for its size, and set against HSE06's band edges", "program": "VASP 6.6.1, with our DFT code for the band edges and the permittivity, and pydefect 0.10.1 for the correction", "known_error": "This sort of defect wasn't checked systematically, but donors' levels deeper than 0.1 eV were 0.4 eV from measured ones on average, and anion vacancies' 0.6 eV; formation energies were 0.5 eV off for Schottky and Frenkel pairs, nearly all in halides, and a like calculation of neutral oxygen vacancies was 0.8 eV off."}, "notes": ["Charges from +2 to −2 were calculated, in a supercell of 48 atoms whose images lie 11.3 Å apart. There, at one mean-value k-point, away from Γ, VASP relaxed 21 defect structures with PBEsol, and then, with r²SCAN+rVV10, the best at each charge that the defect held. A relaxation stops, often at its first step in the second functional, once it is predicted to gain under 4 meV more in the first or 8 meV in the second, and that gain is counted. One that runs out of steps may have up to 50 meV left. The size correction (after Kumagai and Oba) uses a static permittivity of 20 to 25 by axis. Of two sites it is on the one that is lowest at a charge of 0, by 0.71 eV in PBEsol. Its other charges were started only there, and on another site its levels may differ.", "O₂ is taken as no richer than at 1000 K and 1 bar, and all else is at 0 K.", "The remaining notes are on the crystal's structure and ground state.", "Without spin–orbit coupling, a narrow gap in r²SCAN+rVV10 of a compound of Sb, Te, Hg or Tl can be too wide as well as too narrow."], "caution": "Some of these results are doubtful; see the notes after them.", "values": {"host_band_gap_eV": 1.5, "stable_charges": [2, 0, -2], "further_charges_may_be_stable": true, "transition_levels": [{"charges": "+2/0", "above_valence_band_eV": 0.17, "below_conduction_band_eV": 1.32}, {"charges": "0/-2", "above_valence_band_eV": 1.1, "below_conduction_band_eV": 0.39}], "formation_energy_with_fermi_level_at_valence_band_top_eV": {"+2": 1.1, "0": 1.45, "-1": 2.69, "-2": 3.66}, "formation_energy_with_fermi_level_in_mid_gap_eV": 1.45, "growth_for_these_energies": {"favours_the_defect": "most", "chemical_potentials_from_elements_at_0_K_eV": {"O": -2.15, "Te": -0.02}, "in_equilibrium_with": ["solid Ba₃TeO₆ (structure by analogy)", "solid BaTeO₃ from the Materials Project"]}}, "structure": {"cell": {"a": 7.967, "c": 4.415}, "sites": [["Ba", "2a", 0, 0, 0], ["Te", "2c", 0, 0.5, 0.1175], ["Te", "4e", 0.2001, 0.7001, 0.4961]], "relaxed_in": "r²SCAN+rVV10", "starting_structure": "a calculated one from the Materials Project"}, "ground_state": {"method": "r²SCAN+rVV10", "program": "our DFT code", "energy_above_hull_meV_per_atom": 0, "magnetic_order": "none"}, "notes_on_the_results": {"notes": ["Aligned by the mean electrostatic potential, HSE06's valence-band top lies 0.26 eV below r²SCAN+rVV10's, and its conduction-band bottom 0.19 eV above r²SCAN+rVV10's, whose gap is 1.05 eV with the supercell's settings. These values leave out spin–orbit coupling, which narrows the ground state's gap by 0.10 eV. Unless it is said below, a deep level stays put while those edges move, so its depth changes by that edge's shift.", "The level (+2/0) takes more than one electron at once, but there the charge +1 lies 0.06 eV higher with its hole self-trapped (and its self-interaction taken out), so near that a negative U isn't shown. The level (0/−2) takes more than one electron at once (negative U), and there the charge −1 lies 0.14 eV higher.", "At a charge of 0, it has 1 Te at 1.98 Å, where Te had 1 Te at 2.81 Å, and lies 1.1 Å off the site. At a charge of +2, it has 1 Te at 1.88 Å, where Te had 1 Te at 2.81 Å, and lies 2.5 Å off the site. At a charge of −2, it has 1 Te at 2.09 Å, where Te had 1 Te at 2.81 Å (of which 1 Te is now 3.68 Å away), and lies 1.5 Å off the site.", "At a charge of −2 the defect can capture a hole from the valence-band top, which frees 0.97 eV. Its luminescence isn't settled, since with the atoms held the charge of −1 didn't stay on the defect, so these numbers are only for information. The atoms then rearrange, by 17.4 amu^½ Å in mass-weighted distance, and give 0.35 eV to phonons, so the emission peaks at 0.62 eV. Of that relaxation, 0.06 eV is the correction for the cell's size, mostly for the ions' polarisation beyond it. The motion and its forces are only those within the cell. An atom moves by 1.5 Å or more, so that distance is too long if a like site lies nearer. By the forces that set off that motion, the phonons' mean energy is 14 meV, and so the Huang–Rhys factor is 25. That makes the band 0.16 eV wide at half its height in the cold, and 0.32 eV at 300 K. The two states' parabolas cross 0.28 eV up, which is the classical barrier to capture without light. Any error in HSE06's gap passes into these energies. This capture is at the level (−1/−2), 0.97 eV above the valence-band top and 0.53 eV below the conduction-band bottom. That isn't among the levels above, since the state at a charge of −1 misses being stable by 0.14 eV where it comes nearest. In that state, with one unpaired electron and 76% of the atoms' spin on two Te, it has 1 Te at 1.99 Å, where Te had 1 Te at 2.81 Å, and lies 1.2 Å off the site.", "That near the valence-band top, and at so high a charge, (+2/0) may not lie in the gap at all, given the error of the correction for the cell's size.", "With the Fermi level at the valence-band top, the formation energy is 1.34 eV at a charge of +1. By these runs that charge is never stable.", "The level (+2/0) lies inside r²SCAN's own valence band, and would leave the gap if it moved with that edge to HSE06's. At a charge of +2 it has moved so far that it is really an interstitial beside a vacancy. An electron that might trap itself beside it wasn't sought. Only the nearest neighbours are listed, so longer bonds may be left out."]}, "run_times": {"this_property": ["Our DFT code, r²SCAN single point, 2 runs (8 atoms): 7 s (45 k-points) and 15 s (160 k-points) on 4 vCPUs (AMD EPYC).", "Our DFT code, r²SCAN single point with band energies, 5 runs (8 atoms): from 9 s (45 k-points, bands at 13 k-points) to 17 s (45 k-points, bands at 41 k-points) on 4 vCPUs, summing to 69 s.", "Our DFT code, HSE06 single point with band energies (8 atoms, 54 k-points, bands at 6 k-points): 2.2 min on 16 vCPUs (AMD EPYC).", "Our DFT code, r²SCAN DFPT Γ-point phonons, permittivity and Born charges with their ground state (8 atoms, 80 k-points, further k-points of its own for the field's response): 3.0 min on 4 vCPUs (Intel Xeon 6975P-C).", "pydefect, finite-size charge corrections, 40 runs: 3 to 7 s each on 4 vCPUs (AMD EPYC), summing to 2.4 min.", "Its runs, timed or not, include those on the perfect crystal, and any on an element, but not those behind its hull of competing phases."]}}